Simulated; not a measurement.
{"material": "amorphous C₄₃Si₃₁H₂₆ at 2.373 g/cm³", "nominal_atomic_percent": {"C": 43.0, "H": 26.0, "Si": 31.0}, "how_its_cells_were_made": "Learned potentials (NEPs) cooled 6 melts of about 123 atoms (starting temperature 3500 to 4000 K) at 7.9 to 35 K/ps, at the stated density. Of several coolings of each, the amorphous one of lowest energy was annealed by the learned potential PET-MAD. The amorphous ones were 6 from the NEP fitted to PBEsol. VASP, in r²SCAN+rVV10 without spin, then relaxed each glass's atoms at 0 K. Springs hindered gas molecules from forming while it was hot. The density is an input. So fast a quench leaves far more dangling bonds than a real film has, and the composition may really crystallise or unmix.", "cell": "Number 5 of 6. One cell's values scatter about the glass's.", "atoms_in_the_cell": {"C": 53, "H": 32, "Si": 38}, "structure": {"method": "A learned potential's quench, last relaxed in r²SCAN+rVV10 by our DFT code.", "cubic_cell_side_angstrom": 10.67, "positions_angstrom": {"C": [[2.17, 8.88, 1.22], [8.77, 7.91, 8.37], [8.41, 10.66, 7.64], [8.23, 0.43, 9.09], [0.66, 3.18, 9.18], [5.86, 8.79, 6.82], [3.11, 1.71, 4.82], [6.39, 2.16, 10.39], [5.49, 9.13, 3.45], [3.14, 4.39, 8.05], [6.44, 1.4, 2.48], [10.22, 3.6, 3.22], [7.42, 3.64, 4.36], [1.44, 5.24, 4.65], [7.05, 6.85, 0.33], [1.31, 10.06, 4.27], [8.49, 6.37, 3.09], [0.49, 10.09, 9.67], [0.91, 7.01, 6.97], [5.23, 0.44, 8.37], [8.05, 8.91, 5.2], [9.69, 5.06, 8.42], [0.78, 5.98, 1.79], [5.85, 9.97, 0.38], [5.7, 6.18, 8.15], [3.18, 2.09, 10.39], [9.46, 8.01, 0.83], [4.99, 2.04, 2.28], [7.95, 4.02, 1.35], [3.61, 7.05, 5.97], [9.33, 6.23, 5.73], [9.53, 5.36, 9.92], [3.51, 1.95, 6.28], [5.69, 5.46, 2.54], [0.3, 4.29, 8.18], [3.09, 8.79, 8.54], [8.15, 9.39, 2.26], [2.69, 3.76, 2.3], [3.48, 6.67, 2.95], [1.08, 1.26, 1.99], [5.63, 3.37, 7.51], [4.91, 4.59, 0.09], [6.13, 0.87, 5.34], [0.19, 9.31, 3.76], [2.42, 1.57, 7.29], [0.71, 3.65, 0.01], [9.05, 9.35, 1.06], [9.04, 1.03, 3.93], [4.28, 4.32, 4.78], [6.25, 6.5, 4.97], [1.71, 6.65, 9.73], [0.48, 7.87, 3.62], [9.25, 1.72, 0.77]], "H": [[9.49, 8.68, 8.65], [6.78, 6.0, 8.21], [7.97, 0.75, 6.98], [9.48, 10.62, 7.34], [2.13, 9.5, 4.72], [5.49, 6.98, 8.87], [0.3, 3.85, 7.17], [8.8, 4.53, 8.05], [3.31, 1.0, 10.29], [3.24, 0.68, 4.49], [6.73, 2.81, 9.58], [8.41, 1.52, 9.07], [2.03, 1.9, 4.74], [6.2, 7.42, 10.63], [10.29, 3.36, 4.29], [2.43, 0.52, 7.59], [9.59, 1.33, 4.84], [7.87, 3.77, 5.36], [1.33, 4.44, 5.39], [4.29, 1.18, 2.16], [1.14, 0.37, 4.69], [9.22, 5.15, 5.65], [1.43, 1.75, 6.84], [6.61, 3.75, 7.2], [5.25, 1.0, 4.69], [0.35, 10.17, 8.58], [4.44, 9.47, 3.4], [2.72, 6.49, 10.16], [5.17, 9.16, 0.12], [1.23, 0.22, 9.86], [3.25, 9.09, 1.27], [0.03, 2.29, 9.03]], "Si": [[9.04, 9.84, 3.9], [6.26, 9.64, 5.15], [9.79, 6.67, 7.44], [4.8, 2.71, 0.43], [6.52, 5.16, 0.94], [9.47, 3.67, 0.28], [5.29, 1.55, 6.96], [1.12, 4.57, 2.96], [7.76, 8.99, 7.14], [2.46, 2.73, 8.77], [7.27, 1.77, 4.1], [10.07, 1.85, 2.51], [5.26, 7.18, 3.4], [3.99, 5.16, 1.79], [10.08, 6.99, 2.39], [6.41, 10.19, 2.09], [3.82, 2.93, 3.56], [1.7, 5.59, 8.13], [7.79, 7.56, 1.87], [1.76, 8.63, 9.94], [9.49, 0.07, 10.47], [0.41, 6.66, 5.18], [8.0, 7.05, 4.77], [5.35, 7.03, 6.49], [6.39, 0.44, 9.74], [5.97, 4.82, 4.27], [4.86, 4.63, 8.78], [7.49, 2.21, 1.15], [4.06, 3.72, 6.51], [4.62, 9.53, 8.0], [2.54, 7.81, 7.13], [8.53, 4.45, 3.04], [0.62, 5.51, 0.04], [1.93, 2.61, 1.01], [3.19, 5.85, 4.67], [1.92, 7.4, 2.38], [1.33, 10.22, 2.28], [8.65, 7.01, 10.05]]}}, "density": {"method": "It's an input.", "g_per_cm3": 2.37}, "pressure": {"method": "The static pressure at that density, in r²SCAN+rVV10 by our DFT code.", "known_error": "It was within 1.5 GPa of VASP's in 19 films. It depends on the quench, and isn't a prediction of a deposited film's stress.", "gpa": 0.4}, "thermal_conductivity": {"method": "Calculated by the harmonic theory of Allen and Feldman, in r²SCAN+rVV10 without spin, by our plane-wave PAW DFT code. That relaxed the cell's atoms again at its volume, to 0.003 eV/Å, and found its force constants by perturbation theory, at 500 eV and the k-point (¼, ¼, ¼). They were interpolated to 4×4×4 wavevectors. The long-ranged forces of the Born charges are left out in this cell, where the filled and empty levels at that k-point, which may be a defect's, lie within 0.5 eV, and the levels there are smeared by 0.05 eV. A mode's diffusivity sums its couplings to the others by the heat flux, and we gave that sum's delta function a Gaussian's standard deviation of 1.8 meV, which is four spacings of the lower half of the modes. The modes have Bose–Einstein statistics, and the structure is frozen at every temperature. Anharmonicity, the long free paths of sound waves, any electrons' heat and a film's interfaces are left out.", "known_error": "It failed its check, and can read far too low. For 17 films of silicon nitride, silicon and carbon at room temperature, it gave a median 0.7 of the measured value, and 0.4 to 1.0 for eight in ten. It told them apart no better than one constant does. Hydrogenated silicon came out at a third of the measured value, and a bulk diamond-like carbon at under a tenth. Three carbon films read 0.8 to 1.5 at room temperature, and 0.4 to 0.9 at 100 K.", "cautions": ["Some of these results are doubtful; see the notes after them."], "at_300_k_w_per_m_k": 1.04, "along_x_y_and_z_at_300_k_w_per_m_k": [1.04, 1.0, 1.08], "by_temperature_w_per_m_k": {"100 K": 0.421, "150 K": 0.661, "200 K": 0.833, "250 K": 0.953, "300 K": 1.04, "400 K": 1.15, "500 K": 1.21, "600 K": 1.24}, "notes_on_the_results": {"cautions": ["In this cell, halving or doubling the Gaussian changes the value at 100 K by 21%."]}}, "run_times": ["r²SCAN+rVV10 relaxation, perturbation theory and Allen–Feldman sums in our DFT code (123 atoms): 645 s on 16 vCPUs (AMD EPYC)."]}